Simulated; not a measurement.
{"material": "amorphous Pr₀.₈Zr₀.₂O₁.₆ on 4H-SiC", "family": "amorphous insulators on GaN and silicon carbide", "design": {"channel": "4H-SiC", "host": "Pr", "guest": "Zr", "share": 0.2, "nitrogen": 0}, "what": "one periodic stack of amorphous Pr₀.₈Zr₀.₂O₁.₆ and 4H-SiC(0001), with two interfaces", "formula": "Pr28Zr7C120H24O68Si120", "method": "Quenched from the melt with the learned potential PET-MAD, and partly relaxed in r²SCAN (our DFT code) with the channel's inner planes held. The barriers use this stack's line-up, HSE06 edges for the channel, and dielectric-dependent PBE0 edges for the vibrating glass. The channel is two mirrored halves, whose backs are capped with hydrogen and face each other across a gap.", "check_against_measurements": {"summary": "Barriers for holes were compared with 18 photoemission values from three groups, mostly of simple oxides on GaN. A change of insulator within one group's values was 0.63 eV off, against 1.03 eV for predicting no change, but among the metal oxides alone it was hardly better than predicting no change. Barriers for electrons failed the same check (1.6 eV off, no better than no change), and oxynitrides, the interface's own dipole and the other properties are unchecked.", "properties": {"barrier for holes": {"bar": "missed, with an error in a change of 0.63 eV, where 0.5 was allowed and predicting no change gives 1.03", "least_change_taken_as_resolved": "0.65 eV"}}, "failed": {"barrier for electrons": "an error in a change of 1.63 eV, against a bar of 0.50 and 1.60 for predicting no change"}}, "known_limit": "Against 12 measured cases on GaN and SiC, ten of this method's conduction edges were within about 0.8 eV, as often high as low. MgO's was about 3 eV too low, and that of an oxide of Al and Ti 1.5 eV too high. So a change in the barrier for electrons between insulators was no better than predicting none. Where our DFT code holds a lanthanide's 4f shell in the core, it uses pslibrary's PAW files with an added f projector. That projector was set by agreement with VASP, so a repeat in VASP isn't wholly independent.", "caveats": ["The learned potential treated Pr as La. DFT has Pr with its 4f shell in the core, so the edges leave out any 4f levels.", "By our own rule, a cell is partly crystallised if its cations' strongest Bragg peak is over half a perfect crystal's. Glassy ones have 0.15 to 0.4 of it, and some lie between.", "The hybrid's gaps of these glasses can miss those of real films by about 2 eV either way. Silica's is 9.9 eV against a measured 8.9 (Afanas'ev and Stesmans, 2000), and MgO's barriers on GaN are 2.3 eV for holes and 0.1 for electrons, against a measured 1.2 and 2.8 (Supardan and colleagues, 2019)."], "caution": "Some of these results are doubtful; see the notes after them.", "quench_ps": 13.8, "partly_crystallised": false, "strongest_bragg_peak_of_the_cations": 0.27, "barriers_ev": {"electrons": 0.1, "holes": 1.932}, "r2scan_gap_at_one_k_point_ev": 1.468, "largest_force_left_ev_angstrom": 0.314, "structure_from_learned_potential": {"lattice_angstrom": [[9.228, 5.328, 0.0], [-9.228, 5.328, 0.0], [0.0, 0.0, 46.045]], "sites_fractional": [["Si", 0.999, 0.5044, 0.5963], ["Si", 0.1676, 0.8333, 0.5948], ["Si", 0.9985, 0.9978, 0.5968], ["Si", 0.1693, 0.3324, 0.5977], ["Si", 0.3324, 0.6677, 0.5958], ["Si", 0.3345, 0.1643, 0.5958], ["Si", 0.5035, 0.4987, 0.5949], ["Si", 0.6628, 0.8297, 0.5945], ["Si", 0.4994, 0.9972, 0.5932], ["Si", 0.6669, 0.3289, 0.5938], ["Si", 0.8338, 0.6659, 0.5964], ["Si", 0.8342, 0.1633, 0.5958], ["C", 0.1659, 0.6659, 0.5816], ["C", 0.3333, 0.9987, 0.581], ["C", 0.1659, 0.1651, 0.5829], ["C", 0.3341, 0.4994, 0.5829], ["C", 0.498, 0.8305, 0.5807], ["C", 0.5006, 0.331, 0.5815], ["C", 0.6686, 0.666, 0.5816], ["C", 0.8329, 0.998, 0.5821], ["C", 0.6689, 0.1639, 0.5811], ["C", 0.8322, 0.4995, 0.5818], ["C", 0.9995, 0.8326, 0.5824], ["C", 0.001, 0.3345, 0.5839], ["Si", 0.1665, 0.6664, 0.5406], ["Si", 0.3329, 0.9997, 0.5403], ["Si", 0.1663, 0.1664, 0.5412], ["Si", 0.3331, 0.4997, 0.5411], ["Si", 0.4993, 0.8324, 0.5401], ["Si", 0.4998, 0.3329, 0.5404], ["Si", 0.6673, 0.6666, 0.5405], ["Si", 0.8335, 0.9999, 0.5407], ["Si", 0.6674, 0.1662, 0.5401], ["Si", 0.8333, 0.5004, 0.5406], ["Si", 0.9996, 0.8334, 0.5409], ["Si", 0.0004, 0.3337, 0.5414], ["C", 0.1667, 0.5, 0.5269], ["C", 0.3333, 0.8333, 0.5269], ["C", 0.1667, 1.0, 0.5269], ["C", 0.3333, 0.3333, 0.5269], ["C", 0.5, 0.6667, 0.5269], ["C", 0.5, 0.1667, 0.5269], ["C", 0.6667, 0.5, 0.5269], ["C", 0.8333, 0.8333, 0.5269], ["C", 0.6667, 1.0, 0.5269], ["C", 0.8333, 0.3333, 0.5269], ["C", 0.0, 0.6667, 0.5269], ["C", 0.0, 0.1667, 0.5269], ["Si", 0.1667, 0.5, 0.4858], ["Si", 0.3333, 0.8333, 0.4858], ["Si", 0.1667, 1.0, 0.4858], ["Si", 0.3333, 0.3333, 0.4858], ["Si", 0.5, 0.6667, 0.4858], ["Si", 0.5, 0.1667, 0.4858], ["Si", 0.6667, 0.5, 0.4858], ["Si", 0.8333, 0.8333, 0.4858], ["Si", 0.6667, 1.0, 0.4858], ["Si", 0.8333, 0.3333, 0.4858], ["Si", 0.0, 0.6667, 0.4858], ["Si", 0.0, 0.1667, 0.4858], ["C", 0.1667, 0.6667, 0.4721], ["C", 0.3333, 0.0, 0.4721], ["C", 0.1667, 0.1667, 0.4721], ["C", 0.3333, 0.5, 0.4721], ["C", 0.5, 0.8333, 0.4721], ["C", 0.5, 0.3333, 0.4721], ["C", 0.6667, 0.6667, 0.4721], ["C", 0.8333, 0.0, 0.4721], ["C", 0.6667, 0.1667, 0.4721], ["C", 0.8333, 0.5, 0.4721], ["C", 0.0, 0.8333, 0.4721], ["C", 0.0, 0.3333, 0.4721], ["Si", 0.1667, 0.6667, 0.4311], ["Si", 0.3333, 0.0, 0.4311], ["Si", 0.1667, 0.1667, 0.4311], ["Si", 0.3333, 0.5, 0.4311], ["Si", 0.5, 0.8333, 0.4311], ["Si", 0.5, 0.3333, 0.4311], ["Si", 0.6667, 0.6667, 0.4311], ["Si", 0.8333, 0.0, 0.4311], ["Si", 0.6667, 0.1667, 0.4311], ["Si", 0.8333, 0.5, 0.4311], ["Si", 0.0, 0.8333, 0.4311], ["Si", 0.0, 0.3333, 0.4311], ["C", 1.0, 0.5, 0.4176], ["C", 0.1667, 0.8333, 0.4176], ["C", 0.0, 0.0, 0.4176], ["C", 0.1667, 0.3333, 0.4176], ["C", 0.3333, 0.6667, 0.4176], ["C", 0.3333, 0.1667, 0.4176], ["C", 0.5, 0.5, 0.4176], ["C", 0.6667, 0.8333, 0.4176], ["C", 0.5, 1.0, 0.4176], ["C", 0.6667, 0.3333, 0.4176], ["C", 0.8333, 0.6667, 0.4176], ["C", 0.8333, 0.1667, 0.4176], ["Si", 1.0, 0.5, 0.3764], ["Si", 0.1667, 0.8333, 0.3764], ["Si", 0.0, 0.0, 0.3764], ["Si", 0.1667, 0.3333, 0.3764], ["Si", 0.3333, 0.6667, 0.3764], ["Si", 0.3333, 0.1667, 0.3764], ["Si", 0.5, 0.5, 0.3764], ["Si", 0.6667, 0.8333, 0.3764], ["Si", 0.5, 1.0, 0.3764], ["Si", 0.6667, 0.3333, 0.3764], ["Si", 0.8333, 0.6667, 0.3764], ["Si", 0.8333, 0.1667, 0.3764], ["C", 0.1667, 0.6667, 0.3627], ["C", 0.3333, 0.0, 0.3627], ["C", 0.1667, 0.1667, 0.3627], ["C", 0.3333, 0.5, 0.3627], ["C", 0.5, 0.8333, 0.3627], ["C", 0.5, 0.3333, 0.3627], ["C", 0.6667, 0.6667, 0.3627], ["C", 0.8333, 0.0, 0.3627], ["C", 0.6667, 0.1667, 0.3627], ["C", 0.8333, 0.5, 0.3627], ["C", 0.0, 0.8333, 0.3627], ["C", 0.0, 0.3333, 0.3627], ["H", 0.1667, 0.6667, 0.3395], ["H", 0.3333, 0.0, 0.3395], ["H", 0.1667, 0.1667, 0.3395], ["H", 0.3333, 0.5, 0.3395], ["H", 0.5, 0.8333, 0.3395], ["H", 0.5, 0.3333, 0.3395], ["H", 0.6667, 0.6667, 0.3395], ["H", 0.8333, 0.0, 0.3395], ["H", 0.6667, 0.1667, 0.3395], ["H", 0.8333, 0.5, 0.3395], ["H", 0.0, 0.8333, 0.3395], ["H", 0.0, 0.3333, 0.3395], ["Si", 0.9976, 0.5027, 0.0012], ["Si", 0.1651, 0.835, 0.0045], ["Si", 0.0021, 0.007, 0.0004], ["Si", 0.1672, 0.3409, 0.9995], ["Si", 0.3305, 0.6706, 0.9996], ["Si", 0.3306, 0.1684, 0.9986], ["Si", 0.5017, 0.5044, 0.9994], ["Si", 0.6684, 0.8367, 0.9983], ["Si", 0.5008, 0.0012, 0.9998], ["Si", 0.6652, 0.3312, 0.9989], ["Si", 0.832, 0.6701, 0.998], ["Si", 0.8347, 0.1704, 0.9989], ["C", 0.1655, 0.6679, 0.015], ["C", 0.3347, 0.004, 0.0138], ["C", 0.1676, 0.1725, 0.0135], ["C", 0.3345, 0.5051, 0.0132], ["C", 0.5006, 0.8346, 0.013], ["C", 0.4988, 0.3343, 0.0126], ["C", 0.6679, 0.6708, 0.0132], ["C", 0.8331, 0.0024, 0.0132], ["C", 0.6666, 0.1672, 0.0136], ["C", 0.83, 0.5024, 0.013], ["C", 0.9974, 0.8361, 0.0136], ["C", 0.9998, 0.3365, 0.0138], ["Si", 0.1667, 0.6667, 0.0555], ["Si", 0.3338, 0.0009, 0.0549], ["Si", 0.1671, 0.1682, 0.0544], ["Si", 0.3337, 0.5009, 0.0543], ["Si", 0.5007, 0.8334, 0.0542], ["Si", 0.4997, 0.3334, 0.054], ["Si", 0.667, 0.6675, 0.0542], ["Si", 0.8329, 0.0003, 0.0543], ["Si", 0.6668, 0.1668, 0.0544], ["Si", 0.832, 0.5003, 0.0542], ["Si", 0.9991, 0.8334, 0.0549], ["Si", 0.9997, 0.3334, 0.0546], ["C", 0.1667, 0.5, 0.0682], ["C", 0.3333, 0.8333, 0.0682], ["C", 0.1667, 1.0, 0.0682], ["C", 0.3333, 0.3333, 0.0682], ["C", 0.5, 0.6667, 0.0682], ["C", 0.5, 0.1667, 0.0682], ["C", 0.6667, 0.5, 0.0682], ["C", 0.8333, 0.8333, 0.0682], ["C", 0.6667, 1.0, 0.0682], ["C", 0.8333, 0.3333, 0.0682], ["C", 0.0, 0.6667, 0.0682], ["C", 0.0, 0.1667, 0.0682], ["Si", 0.1667, 0.5, 0.1094], ["Si", 0.3333, 0.8333, 0.1094], ["Si", 0.1667, 1.0, 0.1094], ["Si", 0.3333, 0.3333, 0.1094], ["Si", 0.5, 0.6667, 0.1094], ["Si", 0.5, 0.1667, 0.1094], ["Si", 0.6667, 0.5, 0.1094], ["Si", 0.8333, 0.8333, 0.1094], ["Si", 0.6667, 1.0, 0.1094], ["Si", 0.8333, 0.3333, 0.1094], ["Si", 0.0, 0.6667, 0.1094], ["Si", 0.0, 0.1667, 0.1094], ["C", 0.1667, 0.6667, 0.1231], ["C", 0.3333, 0.0, 0.1231], ["C", 0.1667, 0.1667, 0.1231], ["C", 0.3333, 0.5, 0.1231], ["C", 0.5, 0.8333, 0.1231], ["C", 0.5, 0.3333, 0.1231], ["C", 0.6667, 0.6667, 0.1231], ["C", 0.8333, 0.0, 0.1231], ["C", 0.6667, 0.1667, 0.1231], ["C", 0.8333, 0.5, 0.1231], ["C", 0.0, 0.8333, 0.1231], ["C", 0.0, 0.3333, 0.1231], ["Si", 0.1667, 0.6667, 0.1641], ["Si", 0.3333, 0.0, 0.1641], ["Si", 0.1667, 0.1667, 0.1641], ["Si", 0.3333, 0.5, 0.1641], ["Si", 0.5, 0.8333, 0.1641], ["Si", 0.5, 0.3333, 0.1641], ["Si", 0.6667, 0.6667, 0.1641], ["Si", 0.8333, 0.0, 0.1641], ["Si", 0.6667, 0.1667, 0.1641], ["Si", 0.8333, 0.5, 0.1641], ["Si", 0.0, 0.8333, 0.1641], ["Si", 0.0, 0.3333, 0.1641], ["C", 1.0, 0.5, 0.1776], ["C", 0.1667, 0.8333, 0.1776], ["C", 0.0, 0.0, 0.1776], ["C", 0.1667, 0.3333, 0.1776], ["C", 0.3333, 0.6667, 0.1776], ["C", 0.3333, 0.1667, 0.1776], ["C", 0.5, 0.5, 0.1776], ["C", 0.6667, 0.8333, 0.1776], ["C", 0.5, 1.0, 0.1776], ["C", 0.6667, 0.3333, 0.1776], ["C", 0.8333, 0.6667, 0.1776], ["C", 0.8333, 0.1667, 0.1776], ["Si", 1.0, 0.5, 0.2187], ["Si", 0.1667, 0.8333, 0.2187], ["Si", 0.0, 0.0, 0.2187], ["Si", 0.1667, 0.3333, 0.2187], ["Si", 0.3333, 0.6667, 0.2187], ["Si", 0.3333, 0.1667, 0.2187], ["Si", 0.5, 0.5, 0.2187], ["Si", 0.6667, 0.8333, 0.2187], ["Si", 0.5, 1.0, 0.2187], ["Si", 0.6667, 0.3333, 0.2187], ["Si", 0.8333, 0.6667, 0.2187], ["Si", 0.8333, 0.1667, 0.2187], ["C", 0.1667, 0.6667, 0.2324], ["C", 0.3333, 0.0, 0.2324], ["C", 0.1667, 0.1667, 0.2324], ["C", 0.3333, 0.5, 0.2324], ["C", 0.5, 0.8333, 0.2324], ["C", 0.5, 0.3333, 0.2324], ["C", 0.6667, 0.6667, 0.2324], ["C", 0.8333, 0.0, 0.2324], ["C", 0.6667, 0.1667, 0.2324], ["C", 0.8333, 0.5, 0.2324], ["C", 0.0, 0.8333, 0.2324], ["C", 0.0, 0.3333, 0.2324], ["H", 0.1667, 0.6667, 0.2557], ["H", 0.3333, 0.0, 0.2557], ["H", 0.1667, 0.1667, 0.2557], ["H", 0.3333, 0.5, 0.2557], ["H", 0.5, 0.8333, 0.2557], ["H", 0.5, 0.3333, 0.2557], ["H", 0.6667, 0.6667, 0.2557], ["H", 0.8333, 0.0, 0.2557], ["H", 0.6667, 0.1667, 0.2557], ["H", 0.8333, 0.5, 0.2557], ["H", 0.0, 0.8333, 0.2557], ["H", 0.0, 0.3333, 0.2557], ["O", 0.4321, 0.3864, 0.6845], ["Zr", 0.806, 0.9369, 0.6615], ["Pr", 0.1878, 0.2217, 0.9292], ["O", 0.5257, 0.8656, 0.9011], ["Pr", 0.2073, 0.156, 0.6686], ["Pr", 0.0797, 0.0172, 0.8284], ["O", 0.7739, 0.0612, 0.7462], ["Pr", 0.1918, 0.4021, 0.8067], ["O", 0.8781, 0.4902, 0.9093], ["O", 0.8767, 0.0361, 0.8429], ["O", 0.8026, 0.5034, 0.7974], ["Pr", 0.3436, 0.8779, 0.6671], ["O", 0.4228, 0.0772, 0.9083], ["O", 0.2506, 0.4179, 0.7577], ["O", 0.1509, 0.831, 0.8482], ["O", 0.8303, 0.1541, 0.6327], ["O", 0.9723, 0.4023, 0.7427], ["O", 0.753, 0.1908, 0.8777], ["O", 0.986, 0.9929, 0.6328], ["O", 0.6704, 0.3141, 0.6295], ["Pr", 0.4343, 0.86, 0.7908], ["O", 0.3138, 0.1518, 0.9634], ["O", 0.7097, 0.7498, 0.6826], ["Zr", 0.952, 0.217, 0.8694], ["O", 0.6751, 0.8396, 0.9621], ["O", 0.2405, 0.1696, 0.7312], ["O", 0.8649, 0.5974, 0.6935], ["Zr", 0.0505, 0.5018, 0.9261], ["O", 0.5884, 0.1374, 0.7811], ["Pr", 0.4601, 0.656, 0.9301], ["O", 0.6488, 0.9783, 0.6813], ["O", 0.6531, 0.8231, 0.6298], ["Pr", 0.0455, 0.6963, 0.8032], ["O", 0.1611, 0.2459, 0.8533], ["O", 0.8337, 0.6845, 0.9625], ["O", 0.1672, 0.8313, 0.6305], ["O", 0.5191, 0.5022, 0.6302], ["O", 0.6261, 0.8194, 0.7848], ["Pr", 0.4036, 0.1997, 0.7843], ["Zr", 0.3818, 0.3954, 0.7266], ["Zr", 0.0091, 0.7006, 0.6624], ["O", 0.1724, 0.3317, 0.6337], ["O", 0.2267, 0.6352, 0.7957], ["Zr", 0.6584, 0.1499, 0.6571], ["O", 0.1509, 0.6394, 0.6828], ["O", 0.4351, 0.8767, 0.7385], ["O", 0.0067, 0.0101, 0.965], ["O", 0.3175, 0.678, 0.9643], ["O", 0.8358, 0.1722, 0.964], ["O", 0.3379, 0.1598, 0.6308], ["Pr", 0.6575, 0.4575, 0.666], ["O", 0.5499, 0.3786, 0.7448], ["O", 0.7793, 0.2958, 0.6874], ["Pr", 0.9454, 0.6973, 0.8796], ["O", 0.5026, 0.998, 0.6288], ["O", 0.9481, 0.3264, 0.8324], ["Pr", 0.8242, 0.5064, 0.7432], ["O", 0.4192, 0.3978, 0.8063], ["Pr", 0.6646, 0.6313, 0.8038], ["Pr", 0.452, 0.6127, 0.6642], ["O", 0.186, 0.9563, 0.7869], ["Pr", 0.6698, 0.8147, 0.7317], ["Zr", 0.8622, 0.875, 0.9339], ["Pr", 0.0286, 0.3818, 0.6664], ["Pr", 0.024, 0.2158, 0.7361], ["O", 0.5678, 0.9608, 0.8334], ["Pr", 0.6709, 0.1019, 0.9274], ["O", 0.0687, 0.6992, 0.7513], ["O", 0.0402, 0.8865, 0.9136], ["Pr", 0.4325, 0.3868, 0.86], ["O", 0.1748, 0.6954, 0.909], ["O", 0.0727, 0.3488, 0.904], ["O", 0.0051, 0.5182, 0.9665], ["O", 0.334, 0.6793, 0.6314], ["O", 0.1888, 0.3841, 0.6998], ["O", 0.1298, 0.8918, 0.6855], ["O", 0.4899, 0.9934, 0.9646], ["Pr", 0.2143, 0.6019, 0.734], ["O", 0.1709, 0.3533, 0.9642], ["Pr", 0.651, 0.465, 0.9289], ["Pr", 0.6745, 0.8484, 0.8662], ["O", 0.5274, 0.629, 0.8451], ["Pr", 0.7066, 0.3046, 0.8371], ["Pr", 0.6037, 0.1171, 0.7283], ["O", 0.4509, 0.6147, 0.7188], ["Pr", 0.2615, 0.9053, 0.94], ["O", 0.9957, 0.5223, 0.6321], ["O", 0.485, 0.1158, 0.6831], ["O", 0.9601, 0.0673, 0.6913], ["O", 0.0346, 0.1534, 0.7892], ["O", 0.6637, 0.3222, 0.9637], ["O", 0.4075, 0.4192, 0.9098], ["Pr", 0.0757, 0.9041, 0.7368], ["O", 0.7214, 0.709, 0.9073], ["O", 0.8407, 0.6621, 0.6326], ["O", 0.6831, 0.4613, 0.8644], ["O", 0.8297, 0.747, 0.7534], ["Pr", 0.3933, 0.9601, 0.8663], ["O", 0.876, 0.7747, 0.833], ["Pr", 0.7893, 0.0802, 0.7979], ["O", 0.8702, 0.0311, 0.9064], ["O", 0.5105, 0.5144, 0.9642], ["O", 0.436, 0.1708, 0.8373]]}, "structure_after_r2scan": {"lattice_angstrom": [[9.228, 5.328, 0.0], [-9.228, 5.328, 0.0], [0.0, 0.0, 46.045]], "sites_fractional": [["Si", 0.9994, 0.4999, 0.5963], ["Si", 0.1698, 0.8326, 0.5951], ["Si", 0.9987, 1.0, 0.5978], ["Si", 0.1673, 0.3337, 0.5973], ["Si", 0.3364, 0.6664, 0.5955], ["Si", 0.3336, 0.165, 0.5958], ["Si", 0.5026, 0.4993, 0.5949], ["Si", 0.6664, 0.8336, 0.5944], ["Si", 0.499, 0.997, 0.5934], ["Si", 0.6642, 0.3304, 0.5942], ["Si", 0.8368, 0.6671, 0.5963], ["Si", 0.8327, 0.167, 0.5959], ["C", 0.1671, 0.6647, 0.5821], ["C", 0.3333, 0.9988, 0.5812], ["C", 0.1652, 0.1659, 0.5832], ["C", 0.3341, 0.4986, 0.5823], ["C", 0.5, 0.8318, 0.5808], ["C", 0.4995, 0.332, 0.5812], ["C", 0.6702, 0.6673, 0.5821], ["C", 0.8349, 0.0015, 0.5823], ["C", 0.6668, 0.1654, 0.5813], ["C", 0.8332, 0.4994, 0.5823], ["C", 0.0019, 0.8347, 0.583], ["C", 0.0004, 0.3338, 0.583], ["Si", 0.1667, 0.666, 0.5409], ["Si", 0.3329, 0.9996, 0.5404], ["Si", 0.1659, 0.1664, 0.5414], ["Si", 0.3331, 0.4993, 0.541], ["Si", 0.4997, 0.8327, 0.5402], ["Si", 0.4995, 0.3328, 0.5405], ["Si", 0.6676, 0.6666, 0.5408], ["Si", 0.8341, 0.0007, 0.541], ["Si", 0.6668, 0.1663, 0.5403], ["Si", 0.8333, 0.5001, 0.5408], ["Si", 0.0002, 0.8339, 0.5412], ["Si", 0.0002, 0.3334, 0.5412], ["C", 0.1667, 0.5, 0.5269], ["C", 0.3333, 0.8333, 0.5269], ["C", 0.1667, 1.0, 0.5269], ["C", 0.3333, 0.3333, 0.5269], ["C", 0.5, 0.6667, 0.5269], ["C", 0.5, 0.1667, 0.5269], ["C", 0.6667, 0.5, 0.5269], ["C", 0.8333, 0.8333, 0.5269], ["C", 0.6667, 1.0, 0.5269], ["C", 0.8333, 0.3333, 0.5269], ["C", 0.0, 0.6667, 0.5269], ["C", 0.0, 0.1667, 0.5269], ["Si", 0.1667, 0.5, 0.4858], ["Si", 0.3333, 0.8333, 0.4858], ["Si", 0.1667, 1.0, 0.4858], ["Si", 0.3333, 0.3333, 0.4858], ["Si", 0.5, 0.6667, 0.4858], ["Si", 0.5, 0.1667, 0.4858], ["Si", 0.6667, 0.5, 0.4858], ["Si", 0.8333, 0.8333, 0.4858], ["Si", 0.6667, 1.0, 0.4858], ["Si", 0.8333, 0.3333, 0.4858], ["Si", 0.0, 0.6667, 0.4858], ["Si", 0.0, 0.1667, 0.4858], ["C", 0.1667, 0.6667, 0.4721], ["C", 0.3333, 0.0, 0.4721], ["C", 0.1667, 0.1667, 0.4721], ["C", 0.3333, 0.5, 0.4721], ["C", 0.5, 0.8333, 0.4721], ["C", 0.5, 0.3333, 0.4721], ["C", 0.6667, 0.6667, 0.4721], ["C", 0.8333, 0.0, 0.4721], ["C", 0.6667, 0.1667, 0.4721], ["C", 0.8333, 0.5, 0.4721], ["C", 0.0, 0.8333, 0.4721], ["C", 0.0, 0.3333, 0.4721], ["Si", 0.1667, 0.6667, 0.4311], ["Si", 0.3333, 0.0, 0.4311], ["Si", 0.1667, 0.1667, 0.4311], ["Si", 0.3333, 0.5, 0.4311], ["Si", 0.5, 0.8333, 0.4311], ["Si", 0.5, 0.3333, 0.4311], ["Si", 0.6667, 0.6667, 0.4311], ["Si", 0.8333, 0.0, 0.4311], ["Si", 0.6667, 0.1667, 0.4311], ["Si", 0.8333, 0.5, 0.4311], ["Si", 0.0, 0.8333, 0.4311], ["Si", 0.0, 0.3333, 0.4311], ["C", 1.0, 0.5, 0.4176], ["C", 0.1667, 0.8333, 0.4176], ["C", 0.0, 0.0, 0.4176], ["C", 0.1667, 0.3333, 0.4176], ["C", 0.3333, 0.6667, 0.4176], ["C", 0.3333, 0.1667, 0.4176], ["C", 0.5, 0.5, 0.4176], ["C", 0.6667, 0.8333, 0.4176], ["C", 0.5, 1.0, 0.4176], ["C", 0.6667, 0.3333, 0.4176], ["C", 0.8333, 0.6667, 0.4176], ["C", 0.8333, 0.1667, 0.4176], ["Si", 1.0, 0.5, 0.3764], ["Si", 0.1667, 0.8333, 0.3764], ["Si", 0.0, 0.0, 0.3764], ["Si", 0.1667, 0.3333, 0.3764], ["Si", 0.3333, 0.6667, 0.3764], ["Si", 0.3333, 0.1667, 0.3764], ["Si", 0.5, 0.5, 0.3764], ["Si", 0.6667, 0.8333, 0.3764], ["Si", 0.5, 1.0, 0.3764], ["Si", 0.6667, 0.3333, 0.3764], ["Si", 0.8333, 0.6667, 0.3764], ["Si", 0.8333, 0.1667, 0.3764], ["C", 0.1667, 0.6667, 0.3627], ["C", 0.3333, 0.0, 0.3627], ["C", 0.1667, 0.1667, 0.3627], ["C", 0.3333, 0.5, 0.3627], ["C", 0.5, 0.8333, 0.3627], ["C", 0.5, 0.3333, 0.3627], ["C", 0.6667, 0.6667, 0.3627], ["C", 0.8333, 0.0, 0.3627], ["C", 0.6667, 0.1667, 0.3627], ["C", 0.8333, 0.5, 0.3627], ["C", 0.0, 0.8333, 0.3627], ["C", 0.0, 0.3333, 0.3627], ["H", 0.1667, 0.6667, 0.3395], ["H", 0.3333, 0.0, 0.3395], ["H", 0.1667, 0.1667, 0.3395], ["H", 0.3333, 0.5, 0.3395], ["H", 0.5, 0.8333, 0.3395], ["H", 0.5, 0.3333, 0.3395], ["H", 0.6667, 0.6667, 0.3395], ["H", 0.8333, 0.0, 0.3395], ["H", 0.6667, 0.1667, 0.3395], ["H", 0.8333, 0.5, 0.3395], ["H", 0.0, 0.8333, 0.3395], ["H", 0.0, 0.3333, 0.3395], ["Si", 0.9966, 0.5016, 0.0008], ["Si", 0.164, 0.8331, 0.0098], ["Si", 0.9996, 0.0041, 0.9992], ["Si", 0.167, 0.3407, 0.9978], ["Si", 0.3342, 0.6722, 0.0], ["Si", 0.3283, 0.1646, 0.9974], ["Si", 0.5008, 0.5016, 0.9988], ["Si", 0.6678, 0.8345, 0.9971], ["Si", 0.5028, 0.9999, 0.9995], ["Si", 0.664, 0.3292, 0.9992], ["Si", 0.8282, 0.6628, 0.9986], ["Si", 0.8342, 0.1706, 0.9972], ["C", 0.1657, 0.6668, 0.015], ["C", 0.3336, 0.0011, 0.0132], ["C", 0.1659, 0.1706, 0.0121], ["C", 0.3338, 0.5036, 0.0125], ["C", 0.5026, 0.8345, 0.0132], ["C", 0.4963, 0.3313, 0.0122], ["C", 0.6664, 0.6684, 0.0128], ["C", 0.8326, 0.0016, 0.0121], ["C", 0.6669, 0.1658, 0.0133], ["C", 0.8298, 0.4995, 0.0135], ["C", 0.9962, 0.8334, 0.013], ["C", 0.0, 0.3358, 0.0128], ["Si", 0.1667, 0.6658, 0.0561], ["Si", 0.3345, 0.0012, 0.0554], ["Si", 0.1667, 0.1686, 0.0537], ["Si", 0.3338, 0.5005, 0.0539], ["Si", 0.5019, 0.8334, 0.0542], ["Si", 0.4988, 0.333, 0.0537], ["Si", 0.6662, 0.6667, 0.0539], ["Si", 0.8327, 0.0006, 0.0536], ["Si", 0.6674, 0.1662, 0.0541], ["Si", 0.8315, 0.4991, 0.0543], ["Si", 0.998, 0.833, 0.0554], ["Si", 0.9994, 0.3327, 0.0539], ["C", 0.1667, 0.5, 0.0682], ["C", 0.3333, 0.8333, 0.0682], ["C", 0.1667, 1.0, 0.0682], ["C", 0.3333, 0.3333, 0.0682], ["C", 0.5, 0.6667, 0.0682], ["C", 0.5, 0.1667, 0.0682], ["C", 0.6667, 0.5, 0.0682], ["C", 0.8333, 0.8333, 0.0682], ["C", 0.6667, 1.0, 0.0682], ["C", 0.8333, 0.3333, 0.0682], ["C", 0.0, 0.6667, 0.0682], ["C", 0.0, 0.1667, 0.0682], ["Si", 0.1667, 0.5, 0.1094], ["Si", 0.3333, 0.8333, 0.1094], ["Si", 0.1667, 1.0, 0.1094], ["Si", 0.3333, 0.3333, 0.1094], ["Si", 0.5, 0.6667, 0.1094], ["Si", 0.5, 0.1667, 0.1094], ["Si", 0.6667, 0.5, 0.1094], ["Si", 0.8333, 0.8333, 0.1094], ["Si", 0.6667, 1.0, 0.1094], ["Si", 0.8333, 0.3333, 0.1094], ["Si", 0.0, 0.6667, 0.1094], ["Si", 0.0, 0.1667, 0.1094], ["C", 0.1667, 0.6667, 0.1231], ["C", 0.3333, 0.0, 0.1231], ["C", 0.1667, 0.1667, 0.1231], ["C", 0.3333, 0.5, 0.1231], ["C", 0.5, 0.8333, 0.1231], ["C", 0.5, 0.3333, 0.1231], ["C", 0.6667, 0.6667, 0.1231], ["C", 0.8333, 0.0, 0.1231], ["C", 0.6667, 0.1667, 0.1231], ["C", 0.8333, 0.5, 0.1231], ["C", 0.0, 0.8333, 0.1231], ["C", 0.0, 0.3333, 0.1231], ["Si", 0.1667, 0.6667, 0.1641], ["Si", 0.3333, 0.0, 0.1641], ["Si", 0.1667, 0.1667, 0.1641], ["Si", 0.3333, 0.5, 0.1641], ["Si", 0.5, 0.8333, 0.1641], ["Si", 0.5, 0.3333, 0.1641], ["Si", 0.6667, 0.6667, 0.1641], ["Si", 0.8333, 0.0, 0.1641], ["Si", 0.6667, 0.1667, 0.1641], ["Si", 0.8333, 0.5, 0.1641], ["Si", 0.0, 0.8333, 0.1641], ["Si", 0.0, 0.3333, 0.1641], ["C", 1.0, 0.5, 0.1776], ["C", 0.1667, 0.8333, 0.1776], ["C", 0.0, 0.0, 0.1776], ["C", 0.1667, 0.3333, 0.1776], ["C", 0.3333, 0.6667, 0.1776], ["C", 0.3333, 0.1667, 0.1776], ["C", 0.5, 0.5, 0.1776], ["C", 0.6667, 0.8333, 0.1776], ["C", 0.5, 1.0, 0.1776], ["C", 0.6667, 0.3333, 0.1776], ["C", 0.8333, 0.6667, 0.1776], ["C", 0.8333, 0.1667, 0.1776], ["Si", 1.0, 0.5, 0.2187], ["Si", 0.1667, 0.8333, 0.2187], ["Si", 0.0, 0.0, 0.2187], ["Si", 0.1667, 0.3333, 0.2187], ["Si", 0.3333, 0.6667, 0.2187], ["Si", 0.3333, 0.1667, 0.2187], ["Si", 0.5, 0.5, 0.2187], ["Si", 0.6667, 0.8333, 0.2187], ["Si", 0.5, 1.0, 0.2187], ["Si", 0.6667, 0.3333, 0.2187], ["Si", 0.8333, 0.6667, 0.2187], ["Si", 0.8333, 0.1667, 0.2187], ["C", 0.1667, 0.6667, 0.2324], ["C", 0.3333, 0.0, 0.2324], ["C", 0.1667, 0.1667, 0.2324], ["C", 0.3333, 0.5, 0.2324], ["C", 0.5, 0.8333, 0.2324], ["C", 0.5, 0.3333, 0.2324], ["C", 0.6667, 0.6667, 0.2324], ["C", 0.8333, 0.0, 0.2324], ["C", 0.6667, 0.1667, 0.2324], ["C", 0.8333, 0.5, 0.2324], ["C", 0.0, 0.8333, 0.2324], ["C", 0.0, 0.3333, 0.2324], ["H", 0.1667, 0.6667, 0.2557], ["H", 0.3333, 0.0, 0.2557], ["H", 0.1667, 0.1667, 0.2557], ["H", 0.3333, 0.5, 0.2557], ["H", 0.5, 0.8333, 0.2557], ["H", 0.5, 0.3333, 0.2557], ["H", 0.6667, 0.6667, 0.2557], ["H", 0.8333, 0.0, 0.2557], ["H", 0.6667, 0.1667, 0.2557], ["H", 0.8333, 0.5, 0.2557], ["H", 0.0, 0.8333, 0.2557], ["H", 0.0, 0.3333, 0.2557], ["O", 0.4297, 0.3358, 0.685], ["Zr", 0.7971, 0.9061, 0.6636], ["Pr", 0.1626, 0.1866, 0.9289], ["O", 0.5126, 0.8064, 0.9], ["Pr", 0.2018, 0.0996, 0.6705], ["Pr", 0.068, 0.9632, 0.8277], ["O", 0.7671, 0.0012, 0.7472], ["Pr", 0.1758, 0.3423, 0.8055], ["O", 0.8561, 0.4559, 0.9096], ["O", 0.8614, 0.9735, 0.8439], ["O", 0.7921, 0.4415, 0.7938], ["Pr", 0.3539, 0.837, 0.6664], ["O", 0.4124, 0.0139, 0.9073], ["O", 0.2218, 0.3544, 0.7557], ["O", 0.1373, 0.7772, 0.8477], ["O", 0.8253, 0.1719, 0.6323], ["O", 0.9521, 0.3375, 0.7278], ["O", 0.7382, 0.1418, 0.8771], ["O", 0.9873, 0.9953, 0.6344], ["O", 0.6597, 0.32, 0.6301], ["Pr", 0.4241, 0.801, 0.7883], ["O", 0.3071, 0.1365, 0.9624], ["O", 0.6657, 0.7106, 0.681], ["Zr", 0.9345, 0.1616, 0.8688], ["O", 0.6738, 0.836, 0.9607], ["O", 0.2328, 0.1132, 0.7319], ["O", 0.8849, 0.615, 0.6942], ["Zr", 0.02, 0.4517, 0.9274], ["O", 0.571, 0.0757, 0.7805], ["Pr", 0.4098, 0.6024, 0.9294], ["O", 0.7132, 0.0236, 0.6822], ["O", 0.6673, 0.8387, 0.6295], ["Pr", 0.0284, 0.6424, 0.8004], ["O", 0.1473, 0.1917, 0.8536], ["O", 0.8272, 0.6701, 0.9631], ["O", 0.1731, 0.8252, 0.6311], ["O", 0.5111, 0.4996, 0.6302], ["O", 0.6087, 0.7528, 0.7846], ["Pr", 0.3838, 0.1354, 0.7821], ["Zr", 0.371, 0.3372, 0.7265], ["Zr", 0.0193, 0.6755, 0.6604], ["O", 0.1656, 0.3394, 0.6333], ["O", 0.2101, 0.5775, 0.7923], ["Zr", 0.6426, 0.1543, 0.657], ["O", 0.1609, 0.5888, 0.6818], ["O", 0.441, 0.8253, 0.736], ["O", 0.9995, 0.9955, 0.9637], ["O", 0.3221, 0.6861, 0.965], ["O", 0.8387, 0.1785, 0.962], ["O", 0.3344, 0.1585, 0.6306], ["Pr", 0.6634, 0.4837, 0.6656], ["O", 0.5381, 0.334, 0.7467], ["O", 0.7446, 0.3149, 0.6868], ["Pr", 0.9283, 0.6537, 0.8786], ["O", 0.4994, 0.9948, 0.6292], ["O", 0.9255, 0.2555, 0.8295], ["Pr", 0.8088, 0.4572, 0.7375], ["O", 0.3945, 0.3316, 0.8054], ["Pr", 0.65, 0.5625, 0.8019], ["Pr", 0.3586, 0.5074, 0.6643], ["O", 0.1684, 0.8984, 0.7855], ["Pr", 0.6492, 0.7536, 0.7316], ["Zr", 0.8571, 0.8375, 0.9336], ["Pr", 0.9901, 0.3376, 0.6697], ["Pr", 0.0117, 0.1518, 0.7349], ["O", 0.551, 0.8993, 0.8324], ["Pr", 0.6605, 0.0397, 0.9265], ["O", 0.0476, 0.6358, 0.7493], ["O", 0.038, 0.8514, 0.9146], ["Pr", 0.4185, 0.3294, 0.8585], ["O", 0.1695, 0.6399, 0.9112], ["O", 0.0512, 0.3077, 0.9028], ["O", 0.0096, 0.5258, 0.9662], ["O", 0.3456, 0.6707, 0.631], ["O", 0.164, 0.2985, 0.694], ["O", 0.156, 0.8555, 0.6859], ["O", 0.4903, 0.9908, 0.9645], ["Pr", 0.1961, 0.5431, 0.7339], ["O", 0.1717, 0.3551, 0.9617], ["Pr", 0.6314, 0.4372, 0.9286], ["Pr", 0.652, 0.7827, 0.8642], ["O", 0.5065, 0.5663, 0.843], ["Pr", 0.6913, 0.2482, 0.8346], ["Pr", 0.6094, 0.0702, 0.7281], ["O", 0.4206, 0.5497, 0.7182], ["Pr", 0.2585, 0.8693, 0.9402], ["O", 0.9945, 0.5053, 0.6326], ["O", 0.4771, 0.0636, 0.6859], ["O", 0.95, 0.9662, 0.6983], ["O", 0.0225, 0.0955, 0.7887], ["O", 0.6633, 0.3206, 0.9644], ["O", 0.3904, 0.3751, 0.9088], ["Pr", 0.0485, 0.8398, 0.7319], ["O", 0.7282, 0.6747, 0.9046], ["O", 0.8525, 0.6664, 0.633], ["O", 0.6729, 0.4161, 0.8596], ["O", 0.8018, 0.6785, 0.7522], ["Pr", 0.3784, 0.9026, 0.8641], ["O", 0.8638, 0.7166, 0.83], ["Pr", 0.7755, 0.0142, 0.7984], ["O", 0.8681, 0.9996, 0.9069], ["O", 0.5073, 0.5082, 0.9633], ["O", 0.4206, 0.1122, 0.8366]]}, "definitions": "The barrier for holes is the channel's valence edge less the insulator's, and that for electrons is the insulator's conduction edge less the channel's. By our own rule, the glass's valence edge passes over one filled level for every 20 anions, which in oxides usually puts it 0.2 to 0.7 eV under the highest, and with nitrogen can put it further. Its conduction edge passes over up to as many empty levels that are spread over fewer than ten atoms.", "notes_on_the_results": {"caveats": ["Half or more of this design's stacks partly crystallised, so its mean barriers aren't those of a wholly amorphous insulator."]}, "run_times": ["r²SCAN and HSE06 on the channel's crystal in our DFT code (8 atoms): 8 s on 16 vCPUs (Intel Xeon).", "melt, quench and vibrations of the glass with PET-MAD, 6 runs (91 atoms): 1,418 to 2,698 s each on 4 vCPUs (AMD EPYC).", "r²SCAN relaxation of the glass in our DFT code, 6 runs (91 atoms): 192 to 502 s each on 16 vCPUs (AMD EPYC, Intel Xeon).", "levels of the glass in our DFT code, once with HSE06 and twice with dielectric-dependent PBE0, 6 runs (91 atoms): 203 to 387 s each on 16 vCPUs (AMD EPYC, Intel Xeon).", "melt and quench of the insulator on the channel with PET-MAD, 10 runs (271 atoms): 1,052 to 3,157 s each on 16 vCPUs (AMD EPYC).", "r²SCAN relaxation of the stack in our DFT code, 10 runs (367 atoms): 281 to 550 s each on 16 vCPUs (AMD EPYC, Intel Xeon)."]}